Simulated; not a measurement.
{"formula": "Ti4Sn2CN", "space_group": "P-3m1", "property": "electric field gradients and quadrupole couplings", "method": {"name": "r²SCAN", "program": "dft", "known_error": "In our tests on 74 crystals, 83 quadrupole couplings of various elements lay typically 10% from the measured ones, and within 25% four times in five, though small ones can be far off."}, "notes": ["The gradients are for atoms at rest. Vzz is the tensor's principal value of largest size. A coupling is the size of eQVzz/h, for the isotope's tabulated quadrupole moment Q (Stone, IAEA, INDC(NDS)-0833, 2021). A site's number counts its element's sites in the structure's order.", "Spin–orbit coupling is left out, which can move the gradients at and beside Sn. In our tests it moved some heavy elements' by next to nothing, and Bi's in Bi₂Se₃ by over half."], "caution": "Some of these results are doubtful; see the notes after them.", "values": {"sites": {"Ti1": {"Vzz_1e21_V_per_m2": 2.16, "asymmetry": 0.0, "isotope": "49Ti", "quadrupole_coupling_size_MHz": 12.9, "highest_NQR_line_MHz": 2.77}, "Ti2": {"Vzz_1e21_V_per_m2": 1.95, "asymmetry": 0.0, "isotope": "49Ti", "quadrupole_coupling_size_MHz": 11.7, "highest_NQR_line_MHz": 2.5}, "Sn": {"Vzz_1e21_V_per_m2": -28.6, "asymmetry": 0.0}, "C": {"Vzz_1e21_V_per_m2": 0.13, "asymmetry": 0.0}, "N": {"Vzz_1e21_V_per_m2": -0.35, "asymmetry": 0.0, "Vzz_axis": "along c", "isotope": "14N", "quadrupole_coupling_size_MHz": 0.173, "highest_NQR_line_MHz": 0.129}}}, "structure": {"cell": {"a": 3.16, "c": 13.562}, "sites": [["Ti", "2d", "1/3", "2/3", 0.0822], ["Ti", "2d", "1/3", "2/3", 0.4227], ["Sn", "2d", "1/3", "2/3", 0.7475], ["C", "1a", 0, 0, 0], ["N", "1b", 0, 0, 0.5]], "relaxed_in": "r²SCAN", "starting_structure": "a calculated one, made by putting other elements into a structure from the Materials Project or the Crystallography Open Database and relaxing it with the learned potential PET-OMat"}, "ground_state": {"method": "r²SCAN", "program": "dft", "energy_above_hull_meV_per_atom": 5, "magnetic_order": "none"}, "notes_on_the_results": {"notes": ["At N, a coarser mesh of k-points changes the gradient by 8%.", "By Löwdin's projections, N's p orbital along the axis of Vzz holds 1.43 electrons, and the two across it 1.40 each on average. These counts move charge from anions to cations, so they compare only between sites with like neighbours, and to about 0.03 electron. In our tests an imbalance of under 0.2 electron followed the gradient poorly.", "At Ti1, Ti2, Sn and C, a coarser mesh of k-points may change the gradient by up to a quarter, or by 0.04 × 10²¹ V/m² where it is small."]}, "run_times": {"this_property": ["r²SCAN single point with electric field gradients, 2 runs (8 atoms): 5 s (2,000 k-points) and 15 s (3,528 k-points) on 16 vCPUs (AMD EPYC).", "r²SCAN single point (8 atoms, 972 k-points): 18 s on 4 vCPUs (AMD EPYC).", "Together these used 6.5 vCPU-minutes."]}}